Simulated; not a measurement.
{"formula": "Mg2C", "space_group": "Fm-3m", "property": "point defect", "of": {"defect": "C vacancy"}, "method": {"name": "r²SCAN supercell at one k-point, searched from several starting structures in PBEsol, corrected for its size, and set against HSE06's band edges", "program": "VASP 6.6.1, with our DFT code for the band edges and the permittivity, and pydefect 0.10.1 for the correction", "known_error": "Seven anion vacancies' levels were 0.6 eV from measured ones on average; formation energies were 0.5 eV off for Schottky and Frenkel pairs, nearly all in halides, and a like calculation of neutral oxygen vacancies was 0.8 eV off."}, "notes": ["Charges from +4 to +2 were calculated, in a supercell of 60 atoms whose images lie 10.1 Å apart. There, at one mean-value k-point, away from Γ, VASP relaxed five defect structures with PBEsol, and then, with r²SCAN, the best at each charge that the defect held. A relaxation stops, often at its first step in the second functional, once it is predicted to gain under 4 meV more in the first or 8 meV in the second, and that gain is counted. One that runs out of steps may have up to 50 meV left. The size correction (after Kumagai and Oba) uses a static permittivity of 15.1.", "Aligned by the mean electrostatic potential, HSE06's valence-band top lies 0.40 eV below r²SCAN's, and its conduction-band bottom 0.11 eV below r²SCAN's, whose gap is 1.11 eV with the supercell's settings. Unless it is said below, a deep level stays put while those edges move, so its depth changes by that edge's shift.", "The remaining notes are on the crystal's structure and ground state.", "The gap in r²SCAN is typically 20 to 30% too narrow, by our tests."], "caution": "Some of these results are doubtful; see the notes after them.", "structure": {"cell": {"a": 5.422}, "sites": [["Mg", "8c", 0.25, 0.25, 0.25], ["C", "4a", 0, 0, 0]], "relaxed_in": "r²SCAN", "starting_structure": "a calculated one from the Materials Cloud three-dimensional crystals database, as copied in the data set Massive Atomic Diversity"}, "values": {"host_band_gap_eV": 1.4, "stable_charges": [2, 1, 0], "further_charges_may_be_stable": true, "transition_levels": [{"charges": "+2/+1", "above_valence_band_eV": 1.33, "below_conduction_band_eV": 0.06, "kind": "shallow donor"}, {"charges": "+1/0", "above_valence_band_eV": 1.38, "below_conduction_band_eV": 0.02, "kind": "shallow donor"}], "formation_energy_with_fermi_level_at_valence_band_top_eV": {"+2": -0.37, "+1": 0.96, "0": 2.34}, "formation_energy_with_fermi_level_in_mid_gap_eV": 1.03, "growth_for_these_energies": {"favours_the_defect": "most", "chemical_potentials_from_elements_at_0_K_eV": {"C": 0.0}, "in_equilibrium_with": ["the phases into which the crystal would decompose, in its place", "elemental C"]}}, "ground_state": {"method": "r²SCAN", "program": "our DFT code", "energy_above_hull_meV_per_atom": 161, "magnetic_order": "none"}, "notes_on_the_results": {"notes": ["The level (+2/+1) is shallow: no supercell had that charge, and a hydrogen-like model with a calculated band mass of 0.27 free-electron masses binds it by roughly 0.065 eV. The level (+1/0) is shallow: no supercell had that charge, and a hydrogen-like model with a calculated band mass of 0.27 free-electron masses binds it by roughly 0.016 eV.", "At a charge of +2, its 8 nearest Mg (at first 2.35 Å away) move about 0.15 Å outwards.", "These energies put the crystal 161 meV per atom above its competing phases of other formulas, so it is taken as level with them, which narrows the chemical potentials' range or fixes them.", "No run was made at a charge of +1 and 0, so a deeper state there isn't ruled out. No run was made at a negative charge, since the search stops where PBEsol shows no level of the defect's own for more electrons, so such a state isn't ruled out.", "These numbers aren't settled, and are only for information. With the Fermi level at the valence-band top, the formation energy came out at −0.13 eV at a charge of +3.", "With the Fermi level at the valence-band top, the formation energy is 1.33 eV at a charge of +4. By these runs that charge is never stable, and in a larger cell the defect may not keep it.", "With the Fermi level less than 0.19 eV above the valence-band top its energy is below zero, so it would form until it had pushed the Fermi level back. No growth is in equilibrium with so unstable a crystal. Its own atoms' chemical potentials are on average 0.16 eV higher than those that are used, and one element's may be many times that, which would shift the formation energies, but not the levels."]}, "run_times": {"this_property": ["Our DFT code, r²SCAN single point (3 atoms, 6×6×6 k-mesh): 4 s on 4 vCPUs (AMD EPYC).", "Our DFT code, HSE06 single point with band energies, 2 runs (3 atoms, 7×7×7 k-mesh): 7 s (bands at 1 k-point) and 10 s (bands at 3 k-points) on 16 vCPUs (AMD EPYC).", "Our DFT code, r²SCAN single point with band energies (3 atoms, 432 k-points, bands at 4 k-points): 4 s on 4 vCPUs (AMD EPYC).", "Our DFT code, r²SCAN DFPT Γ-point phonons, permittivity and Born charges with their ground state (3 atoms, 7×7×7 k-mesh, further k-points of its own for the field's response): 9 s on 4 vCPUs (AMD EPYC).", "pydefect, finite-size charge corrections, 8 runs: 2 to 3 s each on 4 vCPUs, summing to 18 s.", "Its runs, timed or not, include those on the perfect crystal, and any on an element, but not those behind its hull of competing phases."]}}